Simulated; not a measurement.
{"title": "Ga in place of Si, by its depth in H-covered Si(001)-2×1, strained by +3.0% in its plane", "sort": "surface segregation", "process": "epitaxy on Si from the vapour, or its doping, pretreatment or contamination", "equation": "Ga (deep) + Si (shallow) → Ga (shallow) + Si (deep)", "surface": "H-covered Si(001)-2×1, strained by +3.0% in its plane: rows of dimers, eight to a cell. Each dangling bond bears H.", "series": [{"series": "surface segregation, as the dopant changes (crystal: Si; face: (001)-2×1; cover: H; strain: strained by +3.0% in its plane)", "what_changes": "the dopant", "here": "Ga"}, {"series": "surface segregation, as the strain changes (dopant: Ga; crystal: Si; face: (001)-2×1; cover: H)", "what_changes": "the strain", "here": "strained by +3.0% in its plane"}, {"series": "surface segregation, as the cover changes (dopant: Ga; crystal: Si; face: (001)-2×1; strain: strained by +3.0% in its plane)", "what_changes": "the cover", "here": "H"}], "method": {"slab": "The slab has 14 atomic layers, and was built, before its strain, at the bulk's r²SCAN+rVV10 lattice constants. Its lowest two layers are held, as is the underside's ending of H. The top's reconstruction and cover were chosen, and weren't tested against others. The dopant was relaxed from the lattice's sites. No other form, such as an interstitial, was searched for. For this record DFT relaxed all but the 64 held atoms of the slab's 272 (GaSi₂₂₃H₄₈), in a periodic cell of 15.84 by 15.84 Å at 90° (2.51 nm²) that is 32.5 Å high.", "dft": "Plane-wave PAW DFT in our DFT code, with a cutoff of 510 eV (around which the plane waves fade out), the single k-point (0.25, 0.25), Gaussian smearing of 0.02 eV and a dipole correction. Each gas is one molecule in a box, at the same cutoff. Structures were converged on r²SCAN+rVV10's own forces, to 0.03 eV/Å unless a doubt says otherwise, by our optimiser, in which a learned potential only chooses the next point. Each energy is then a single point with a search for lower electronic states, magnetic ones included. The values in HSE06-D3(BJ), rev-vdW-DF2 and RPBE are such single points on r²SCAN+rVV10's structures, and not those methods' own minima or saddles. RPBE has no dispersion term, so can put a state that dispersion binds, as it does a large adsorbed molecule, far too high.", "search": "Each slab was relaxed by DFT from the built lattice, with no search for rebuilt forms, so a lower form may exist."}, "known_errors": ["This sort of step missed our check against measurements. Against 6 measured segregation enthalpies on Si(001) and Ge(001), r²SCAN+rVV10 was off by 0.29 eV on average (53% of their mean size), and too low in 4. On the same structures the error was 0.30 eV (53%) in HSE06-D3(BJ), 0.26 eV (47%) in rev-vdW-DF2, 0.28 eV (51%) in RPBE. Of 9 differences over 0.3 eV between those cases, r²SCAN+rVV10 had the right sign in 8, and was off by 0.39 eV (72%) on average. The references are all one laboratory's, from growth that may not have reached equilibrium, and no compound was checked.", "On our structures, mostly of non-metals, VASP's single points repeated 133 of r²SCAN+rVV10's barriers to 0.008 eV on average (1% of their mean size), and 159 reaction energies to 0.012 eV (1%). A finer k-mesh moved such values by under 0.01 eV on average (under 1%), and by 0.17 eV at most.", "Segregation energies can depend more on the k-mesh than that average, where the dopant gives a carrier. A dopant can also give its carrier to the surface's own states, and its energy then needn't have levelled off by the deep reference's layer.", "Energies are electronic ones, extrapolated to no smearing, with no zero-point, thermal or entropy terms and no spin–orbit coupling. They hold for this slab and coverage, and the slab's size wasn't varied for this case."], "values": [{"quantity": "segregation energy to the top atomic layer", "definition": "The neutral slab's energy with the Ga atom there, less that with it in the ninth atomic layer, so it's negative where the shallower site is favoured. There is one Ga atom to 251 Å² of the face, so neither state is the dilute bulk's. In a covered site the Ga atom starts bonded to that site's H.", "eV": {"r²SCAN+rVV10": 0.35, "HSE06-D3(BJ)": 0.38, "rev-vdW-DF2": 0.29, "RPBE": 0.26}, "agreement": "The slab's 3 methods with dispersion agree on the sign, and span 0.09 eV, or 26% of r²SCAN+rVV10's value. RPBE, without dispersion, has the same sign as r²SCAN+rVV10."}, {"quantity": "segregation energy to the second atomic layer", "definition": "As for the value before, at this site.", "eV": {"r²SCAN+rVV10": 0.11, "HSE06-D3(BJ)": 0.12, "rev-vdW-DF2": 0.08, "RPBE": 0.08}, "agreement": "The slab's 3 methods with dispersion agree on the sign, and span 0.04 eV, or 36% of r²SCAN+rVV10's value. RPBE, without dispersion, has the same sign as r²SCAN+rVV10."}, {"quantity": "segregation energy to the third atomic layer (between the dimer rows)", "definition": "As for the value before, at this site.", "eV": {"r²SCAN+rVV10": -0.13, "HSE06-D3(BJ)": -0.13, "rev-vdW-DF2": -0.15, "RPBE": -0.15}, "agreement": "The slab's 3 methods with dispersion agree on the sign, and span 0.02 eV, or 15% of r²SCAN+rVV10's value. RPBE, without dispersion, has the same sign as r²SCAN+rVV10."}, {"quantity": "segregation energy to the third atomic layer (under a dimer row)", "definition": "As for the value before, at this site.", "eV": {"r²SCAN+rVV10": 0.23, "HSE06-D3(BJ)": 0.25, "rev-vdW-DF2": 0.22, "RPBE": 0.23}, "agreement": "The slab's 3 methods with dispersion agree on the sign, and span 0.03 eV, or 13% of r²SCAN+rVV10's value. RPBE, without dispersion, has the same sign as r²SCAN+rVV10."}, {"quantity": "segregation energy to the fourth atomic layer (between the dimer rows)", "definition": "As for the value before, at this site.", "eV": {"r²SCAN+rVV10": -0.07, "HSE06-D3(BJ)": -0.06, "rev-vdW-DF2": -0.08, "RPBE": -0.09}, "agreement": "The slab's 3 methods with dispersion agree on the sign, and span 0.02 eV. RPBE, without dispersion, has the same sign as r²SCAN+rVV10."}, {"quantity": "segregation energy to the fourth atomic layer (under a dimer row)", "definition": "As for the value before, at this site.", "eV": {"r²SCAN+rVV10": 0.14, "HSE06-D3(BJ)": 0.13, "rev-vdW-DF2": 0.14, "RPBE": 0.14}, "agreement": "The slab's 3 methods with dispersion agree on the sign, and span 0.01 eV, or 7% of r²SCAN+rVV10's value. RPBE, without dispersion, has the same sign as r²SCAN+rVV10."}, {"quantity": "segregation energy to the sixth atomic layer", "definition": "As for the value before, at this site.", "eV": {"r²SCAN+rVV10": 0.0, "HSE06-D3(BJ)": 0.0, "rev-vdW-DF2": 0.0, "RPBE": 0.0}, "agreement": "The slab's 3 methods with dispersion span 0.00 eV."}, {"quantity": "segregation energy to the top atomic layer, with that site's H gone to the gas as ½ H₂", "definition": "The energy of the slab with a bare Ga atom in its top layer and of half a H₂ molecule, less that of the wholly covered slab with the Ga atom in the ninth atomic layer.", "eV": {"r²SCAN+rVV10": -0.14, "HSE06-D3(BJ)": -0.34, "rev-vdW-DF2": -0.18, "RPBE": -0.33}, "agreement": "The slab's 3 methods with dispersion agree on the sign, and span 0.20 eV, or 143% of r²SCAN+rVV10's value. RPBE, without dispersion, has the same sign as r²SCAN+rVV10."}], "notes": ["HSE06-D3(BJ)'s values are less sure, since the program warned of the state “Ga in the top atomic layer”, the state “Ga in the second atomic layer”, the state “Ga in the third atomic layer (between the dimer rows)”, the state “Ga in the third atomic layer (under a dimer row)”, the state “Ga in the fourth atomic layer (between the dimer rows)”, the state “Ga in the sixth atomic layer” and the state “Ga in the ninth atomic layer” (gap may close)."], "states": {"about": "All of these are r²SCAN+rVV10's, unless a key names another method. An atom's number is its place in the cell, and a bonded neighbour is any atom within about 1.3 times the sum of the covalent radii, which at a saddle can be a mere contact. Bader's charges are left out where their basins were doubtful, and on a slab with covalent bonds between like atoms, where their signs can mislead. Löwdin's are on another scale, and are too positive by the electrons that their orbitals miss, as their mean shows. Atoms' moments are Hirshfeld's. A slab's gap and edges are those of the whole thin slab at its k-points, surface states and underside included, so they aren't the material's own. Those points omit Γ, so they can overstate even the slab's gap, and serve only to compare states. Where a molecule has no bound empty level, its LUMO is a state of its box. The dipole is the whole cell's, and is positive where its positive end is on top.", "each": [{"state": "Ga in the top atomic layer", "formula": "GaSi₂₂₃H₄₈", "forms_relaxed_by_dft": 1, "bonded_neighbours_Å": {"Ga11": "H271 1.56, Si23 2.46, Si27 2.47, Si12 2.49"}, "loewdin_charges_e": {"Ga11": -0.09, "mean of all atoms": 0.04}, "gap_eV": {"r²SCAN+rVV10": 0.0, "HSE06-D3(BJ)": 0.08}, "dipole_e_Å": -0.49, "positions_Å": "Ga11 8.67 7.92 24.30; Si12 11.15 7.92 24.14; Si23 8.04 5.96 22.94; Si27 8.04 9.88 22.94; H271 8.10 7.92 25.75"}, {"state": "Ga in the second atomic layer", "formula": "GaSi₂₂₃H₄₈", "forms_relaxed_by_dft": 1, "bonded_neighbours_Å": {"Ga23": "Si11 2.43, Si7 2.43, Si38 2.44, Si39 2.45"}, "loewdin_charges_e": {"Ga23": -0.22, "mean of all atoms": 0.04}, "gap_eV": {"r²SCAN+rVV10": 0.0, "HSE06-D3(BJ)": 0.09}, "dipole_e_Å": -0.35, "positions_Å": "Si7 8.72 3.91 24.13; Si11 8.71 7.97 24.14; Ga23 8.00 5.94 23.01; Si38 5.92 5.94 21.73; Si39 9.88 5.94 21.44"}, {"state": "Ga in the third atomic layer (between the dimer rows)", "formula": "GaSi₂₂₃H₄₈", "forms_relaxed_by_dft": 1, "bonded_neighbours_Å": {"Ga38": "Si22 2.44, Si23 2.44, Si54 2.44, Si58 2.44"}, "loewdin_charges_e": {"Ga38": -0.22, "mean of all atoms": 0.04}, "gap_eV": {"r²SCAN+rVV10": 0.0, "HSE06-D3(BJ)": 0.08}, "dipole_e_Å": -0.25, "positions_Å": "Si22 3.80 5.94 22.93; Si23 8.08 5.94 22.93; Ga38 5.94 5.94 21.75; Si54 5.94 3.95 20.34; Si58 5.94 7.93 20.34"}, {"state": "Ga in the third atomic layer (under a dimer row)", "formula": "GaSi₂₂₃H₄₈", "forms_relaxed_by_dft": 1, "bonded_neighbours_Å": {"Ga39": "Si55 2.39, Si59 2.39, Si24 2.43, Si23 2.43"}, "loewdin_charges_e": {"Ga39": -0.23, "mean of all atoms": 0.04}, "moments_muB": {"cell": 0.89}, "gap_eV": {"r²SCAN+rVV10": 0.04, "HSE06-D3(BJ)": 0.16}, "band_edges_from_the_vacuum_eV": {"HSE06-D3(BJ)": {"highest_filled": -5.29, "lowest_empty": -5.14}}, "dipole_e_Å": -0.17, "positions_Å": "Si23 8.00 5.94 22.92; Si24 11.79 5.94 22.92; Ga39 9.90 5.94 21.39; Si55 9.90 3.92 20.11; Si59 9.90 7.96 20.11"}, {"state": "Ga in the fourth atomic layer (between the dimer rows)", "formula": "GaSi₂₂₃H₄₈", "forms_relaxed_by_dft": 1, "bonded_neighbours_Å": {"Ga58": "Si42 2.43, Si38 2.43, Si75 2.43, Si74 2.43"}, "loewdin_charges_e": {"Ga58": -0.22, "mean of all atoms": 0.04}, "gap_eV": {"r²SCAN+rVV10": 0.0, "HSE06-D3(BJ)": 0.09}, "dipole_e_Å": -0.15, "positions_Å": "Si38 5.94 5.91 21.72; Si42 5.94 9.93 21.72; Ga58 5.94 7.92 20.35; Si74 3.99 7.92 18.89; Si75 7.89 7.92 18.89"}, {"state": "Ga in the fourth atomic layer (under a dimer row)", "formula": "GaSi₂₂₃H₄₈", "forms_relaxed_by_dft": 1, "bonded_neighbours_Å": {"Ga59": "Si39 2.39, Si43 2.40, Si76 2.40, Si75 2.40"}, "loewdin_charges_e": {"Ga59": -0.24, "mean of all atoms": 0.04}, "moments_muB": {"cell": 0.98}, "gap_eV": {"r²SCAN+rVV10": 0.07, "HSE06-D3(BJ)": 0.2}, "band_edges_from_the_vacuum_eV": {"HSE06-D3(BJ)": {"highest_filled": -5.21, "lowest_empty": -5.01}}, "dipole_e_Å": -0.05, "positions_Å": "Si39 9.90 5.89 21.38; Si43 9.90 9.94 21.38; Ga59 9.90 7.92 20.10; Si75 7.82 7.92 18.90; Si76 11.97 7.92 18.90"}, {"state": "Ga in the sixth atomic layer", "formula": "GaSi₂₂₃H₄₈", "forms_relaxed_by_dft": 1, "bonded_neighbours_Å": {"Ga87": "Si102 2.41, Si71 2.41, Si75 2.41, Si103 2.42"}, "loewdin_charges_e": {"Ga87": -0.23, "mean of all atoms": 0.04}, "moments_muB": {"cell": 0.74}, "gap_eV": {"r²SCAN+rVV10": 0.03, "HSE06-D3(BJ)": 0.14}, "band_edges_from_the_vacuum_eV": {"HSE06-D3(BJ)": {"highest_filled": -5.17, "lowest_empty": -5.03}}, "dipole_e_Å": 0.03, "positions_Å": "Si71 7.86 3.93 18.89; Si75 7.86 7.95 18.89; Ga87 7.89 5.94 17.57; Si102 5.90 5.94 16.20; Si103 9.93 5.94 16.27"}, {"state": "Ga in the ninth atomic layer", "formula": "GaSi₂₂₃H₄₈", "forms_relaxed_by_dft": 1, "bonded_neighbours_Å": {"Ga139": "Si122 2.41, Si155 2.41, Si151 2.41, Si123 2.41"}, "loewdin_charges_e": {"Ga139": -0.24, "mean of all atoms": 0.04}, "moments_muB": {"cell": 0.69}, "gap_eV": {"r²SCAN+rVV10": 0.03, "HSE06-D3(BJ)": 0.13}, "band_edges_from_the_vacuum_eV": {"HSE06-D3(BJ)": {"highest_filled": -5.1, "lowest_empty": -4.97}}, "dipole_e_Å": 0.23, "positions_Å": "Si122 5.91 7.92 14.89; Si123 9.93 7.92 14.94; Ga139 7.93 7.92 13.59; Si151 7.92 5.91 12.25; Si155 7.92 9.93 12.25"}, {"state": "Ga in the top atomic layer, without that site's H", "formula": "GaSi₂₂₃H₄₇", "forms_relaxed_by_dft": 1, "bonded_neighbours_Å": {"Ga11": "Si23 2.39, Si27 2.39, Si12 2.45"}, "loewdin_charges_e": {"Ga11": 0.08, "mean of all atoms": 0.04}, "gap_eV": {"r²SCAN+rVV10": 1.04, "HSE06-D3(BJ)": 1.47}, "band_edges_from_the_vacuum_eV": {"r²SCAN+rVV10": {"highest_filled": -4.92, "lowest_empty": -3.88}, "HSE06-D3(BJ)": {"highest_filled": -5.14, "lowest_empty": -3.67}}, "dipole_e_Å": 0.22, "positions_Å": "Ga11 8.82 7.92 23.81; Si12 11.25 7.92 24.11; Si23 8.00 5.85 22.92; Si27 8.00 9.98 22.92"}, {"state": "H₂ in the gas", "formula": "H₂", "bonded_neighbours_Å": {"H1": "H2 0.74"}, "loewdin_charges_e": {"H1": 0.04, "mean of all atoms": 0.04}, "homo_lumo_gap_eV": {"r²SCAN+rVV10": 10.91, "HSE06-D3(BJ)": 11.48}}]}, "run_times": ["a run of our DFT code that needed more memory, 8 runs (272 atoms): 422 to 1,715 s each on 16 vCPUs (AMD EPYC, Intel Xeon).", "r²SCAN+rVV10 relaxation in our DFT code, with the learned potential PET-MAD choosing the steps, 8 runs (272 atoms): 230 to 1,328 s each on 32 vCPUs (AMD EPYC, Intel Xeon).", "r²SCAN+rVV10 single point in our DFT code, with a search for lower electronic states, 9 runs (271 to 272 atoms): 532 to 1,103 s each on 16 vCPUs (AMD EPYC, Intel Xeon).", "r²SCAN+rVV10 relaxation in our DFT code, with the learned potential PET-MAD choosing the steps (271 atoms): 201 s on 16 vCPUs (Intel Xeon).", "r²SCAN+rVV10 relaxation of a molecule in our DFT code, with the learned potential PET-MAD choosing the steps (2 atoms): 15 s on 8 vCPUs (AMD EPYC).", "r²SCAN+rVV10 single point of a molecule in our DFT code, with a search for lower electronic states (2 atoms): 18 s on 8 vCPUs (AMD EPYC).", "rev-vdW-DF2 single point in our DFT code, with a search for lower electronic states, 9 runs (271 to 272 atoms): 122 to 898 s each on 16 vCPUs (AMD EPYC, Intel Xeon).", "RPBE single point in our DFT code, with a search for lower electronic states, 9 runs (271 to 272 atoms): 143 to 532 s each on 16 vCPUs (AMD EPYC, Intel Xeon, Intel Xeon Platinum 8488C).", "HSE06-D3(BJ) single point in our DFT code, with a search for lower electronic states, 9 runs (271 to 272 atoms): 36 to 51 s each on one H100.", "rev-vdW-DF2 single point of a molecule in our DFT code, with a search for lower electronic states (2 atoms): 9 s on 8 vCPUs (AMD EPYC).", "RPBE single point of a molecule in our DFT code, with a search for lower electronic states (2 atoms): 6 s on 8 vCPUs (AMD EPYC).", "HSE06-D3(BJ) single point of a molecule in our DFT code, with a search for lower electronic states (2 atoms): 9 s on 8 vCPUs (AMD EPYC).", "ωB97M-V single point of a molecule in our DFT code, with a search for lower electronic states (2 atoms): 22 s on 8 vCPUs (AMD EPYC)."]}